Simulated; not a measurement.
{"formula": "C9H10NO9Tb", "space_group": "P-1", "property": "band gap", "method": {"name": "HSE06, without phonons or spin–orbit coupling", "program": "our DFT code", "known_error": "In our tests on six semiconductors with 4f electrons in the core, HSE06's gap was narrower than the measured one, mostly an edge of absorption, by 0.35 eV on average and by up to 0.6."}, "notes": ["HSE06's band edges were sought on its k-mesh, at points where the ground state's bands lie at or near their edges, and where its own levels pointed to a narrower gap. So a place that symmetry doesn't fix is usually taken from those bands, and is only rough.", "Real 4f levels can lie within the gap, and absorb light below it.", "Coordinates of k are in the reciprocal axes of the conventional cell.", "The remaining notes are on the crystal's structure and ground state.", "Tb is calculated as trivalent, with its 4f electrons held in the core, so their moment and levels are left out. Its PAW file is pslibrary's, regenerated with an added f projector that was set by agreement with VASP."], "values": {"band_gap_eV": 3.75, "gap_type": "indirect, but nearly direct", "valence_top_at": "zone-boundary point k = (0.5, −0.5, 0)", "conduction_bottom_at": "zone-boundary point k = (0.5, 0, −0.5)", "least_direct_gap_eV": 3.77, "least_direct_gap_at": "near k = (−0.36, 0.05, 0.38)"}, "structure": {"cell": {"a": 7.201, "b": 8.434, "c": 10.33, "alpha": 106.21, "beta": 98.79, "gamma": 94.41}, "sites": [["N", "2i", 0.1738, 0.046, 0.4157], ["H", "2i", 0.026, 0.6397, 0.6318], ["H", "2i", 0.0305, 0.7399, 0.2613], ["H", "2i", 0.1024, 0.0448, 0.3215], ["H", "2i", 0.173, 0.6371, 0.3599], ["H", "2i", 0.1625, 0.5001, 0.6095], ["H", "2i", 0.2731, 0.7379, 0.2528], ["H", "2i", 0.3395, 0.3196, 0.7248], ["H", "2i", 0.3391, 0.7897, 0.587], ["H", "2i", 0.3983, 0.3475, 0.2006], ["H", "2i", 0.4148, 0.4526, 0.1021], ["Tb", "2i", 0.2631, 0.7425, 0.9068], ["C", "2i", 0.0315, -0.0013, 0.0743], ["C", "2i", 0.0876, 0.4622, 0.0249], ["C", "2i", 0.1705, 0.7448, 0.3214], ["C", "2i", 0.213, 0.1998, 0.5129], ["C", "2i", 0.2186, 0.9007, 0.4378], ["C", "2i", 0.3048, 0.2018, 0.6451], ["C", "2i", 0.3062, 0.9039, 0.5662], ["C", "2i", 0.3477, 0.0562, 0.6707], ["C", "2i", 0.4367, 0.0586, 0.8132], ["O", "2i", 0.0556, 0.922, 0.8369], ["O", "2i", 0.0645, 0.3602, 0.0896], ["O", "2i", 0.1368, 0.6016, 0.6771], ["O", "2i", 0.165, 0.3265, 0.4804], ["O", "2i", 0.1648, 0.9179, 0.0963], ["O", "2i", 0.242, 0.5123, -0.0037], ["O", "2i", 0.4485, 0.9199, 0.8361], ["O", "2i", 0.5088, 0.5871, 0.8281], ["O", "2i", 0.4938, 0.1974, 0.8998]], "relaxed_in": "r²SCAN+rVV10", "starting_structure": "a measured one from the Crystallography Open Database"}, "ground_state": {"method": "r²SCAN+rVV10", "program": "our DFT code", "energy_above_hull_meV_per_atom": 116, "band_gap_eV": 2.95, "magnetic_order_without_4f_moments": "none"}, "notes_on_the_results": {"notes": ["The remaining notes are on the crystal's structure and ground state.", "Its volume ends 8% smaller than in the measured structure from which it began. The calculation leaves out thermal and zero-point expansion.", "Tb's filled 4f level can really lie above the anions' bands, and narrow the gap greatly. Tb₂O₃'s measured optical gap is 3.8 eV (quoted by Gillen et al., arXiv:1208.0503), while in our test HSE06 gave 5.1 with Tb's 4f shell frozen."]}, "run_times": {"this_property": ["Our DFT code, HSE06 single point with band energies (60 atoms, 18 k-points, bands at 8 k-points): 7.5 min on 32 vCPUs (AMD EPYC)."]}}